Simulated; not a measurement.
{"formula": "HfPtAl", "space_group": "P-62m", "property": "surface energy and work function", "of": {"face": "(0 0 0 1)", "terminations": ["Pt2Al3, with Hf3Pt at 2.00 Å beneath it as cut", "Hf3Pt, with Pt2Al3 at 2.00 Å beneath it as cut"]}, "method": {"name": "r²SCAN on a slab", "program": "dft", "known_error": "In our r²SCAN tests, work functions were 0.2 eV too low on average and up to 0.7 (37 faces of 16 crystals), and five elements' mean surface energies within 21% of measurement; compounds' are untested."}, "notes": ["The surface stress is rough: in our test on one face of a metal, it went from 0.8 to 1.9 N/m with the mesh and the thickness.", "The cut breaks 23.0 Hf–Al (3.02 to 3.15 Å), 15.3 Hf–Pt (2.84 Å) and 7.7 Pt–Al (2.60 Å) bonds per nm², for the two new faces together.", "The slab's two sides differ, so its energy and stress are their means, and any pair of numbers is in the order of the terminations.", "The slab is bare and stoichiometric. A learned potential (PET-OMat) chose its cut and starting positions, from which r²SCAN relaxed it, with its middle held. A reconstruction may have been missed, and no other thickness was tried.", "The values leave out spin–orbit coupling."], "structure": {"cell": {"a": 6.726, "c": 3.996}, "sites": [["Hf", "3f", 0.416, 0, 0], ["Pt", "1a", 0, 0, 0], ["Pt", "2d", "1/3", "2/3", 0.5], ["Al", "3g", 0.7523, 0, 0.5]], "relaxed_in": "r²SCAN", "starting_structure": "a calculated one from the Materials Project", "slab": {"atoms": 27, "thickness_A": 12.0, "surface_cell": {"a": 6.73, "b": 6.73, "gamma": 120.0}}}, "values": {"mean_surface_energy_J_per_m2": 2.14, "work_function_eV": [4.83, 4.29], "mean_tensile_surface_stress_averaged_over_directions_N_per_m": 1.6, "outer_atoms_move_out_from_slab_middle_A": [{"Pt": -0.11, "Al": 0.04}, {"Hf": -0.18, "Pt": -0.04}]}, "ground_state": {"method": "r²SCAN", "program": "dft", "energy_above_hull_meV_per_atom": 9, "magnetic_order": "none"}, "notes_on_the_results": {"notes": ["The remaining notes are on the crystal's structure and ground state.", "The crystal lies 9 meV per atom above another structure of this formula, one from the Materials Project in space group P-62c."]}, "run_times": {"this_property": ["The learned potential PET-OMat, first guess at the structure, which DFT may not use (9 atoms): 10 s on 4 vCPUs (AMD EPYC).", "The learned potential PET-OMat, screening and relaxations of candidate slabs, 3 runs (at most 112 atoms): from 30 s (1 face) to 4.4 min (11 faces) on 16 vCPUs (AMD EPYC), summing to 6.1 min.", "r²SCAN relaxation in a fixed cell (45 atoms, 25 k-points, cell with vacuum, 6 steps): 7 s on one H100 GPU.", "r²SCAN relaxation in a fixed cell (27 atoms, 60 k-points, cell with vacuum, 5 steps): 55 s on 16 vCPUs (AMD EPYC).", "r²SCAN single point, 3 runs: from 2.8 min (9 atoms, 1,512 k-points) to 5.5 min (9 atoms, 1,274 k-points) on 4 vCPUs, summing to 13 min.", "r²SCAN single point (27 atoms, 126 k-points, cell with vacuum): 83 s on 16 vCPUs (Intel Xeon 6975P-C).", "r²SCAN relaxation in a fixed cell (27 atoms, 36 k-points, cell with vacuum, 6 steps): 29 s on 16 vCPUs (AMD EPYC).", "r²SCAN single point (27 atoms, 81 k-points, cell with vacuum): 25 s on 16 vCPUs (AMD EPYC).", "r²SCAN single point (9 atoms, 1,377 k-points): 33 s on 4 vCPUs (AMD EPYC).", "Together these used 3.4 vCPU-hours and 7 s of an H100.", "These runs were for 3 cuts of its faces together."]}}